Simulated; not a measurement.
{"formula": "FeGaSbO6", "space_group": "C2/c", "property": "electronic permittivity and Born charges", "method": {"name": "HSE06 perturbation theory, with the ions held, on the structure from r²SCAN+U (U = 2.5 eV on Fe), in its magnetic order and averaged over that order's domains", "program": "dft", "known_error": "In our tests of HSE06 on 15 magnetic insulators, beside four in which it gave no value or didn't finish, the electronic permittivity was typically 6% from the measured one, and no crystal's mean error was much over 10%, except in two compounds of Eu, whose values were 20 and 51% too high."}, "notes": ["The indices and the reflectance, at normal incidence, hold well below the gap and above the vibrations, and the polarisability is by Clausius and Mossotti's relation. A single permittivity is a mean over directions, and the single index and the reflectance follow from the mean electronic permittivity. The principal indices are listed lowest first, and the birefringence is their spread.", "Tensors have x along a and y in the plane of a and b, and a Born tensor is that of the atom at its site's listed position, with a row for each direction of the field. An element's sites are numbered in the structure's order.", "The structure's stability wasn't tested in HSE06.", "The values leave out spin–orbit coupling.", "The remaining notes are on the crystal's structure and ground state.", "In our tests on oxides, the gap in r²SCAN with a U missed measured ones by 0.5 eV on average, and was about as often too wide as too narrow.", "r²SCAN+U can choose the wrong magnetic order, or give one to a crystal that really has none."], "caution": "Some of these results are doubtful; see the notes after them.", "values": {"electronic_permittivity": 7.26, "refractive_index": 2.7, "principal_refractive_indices": [2.066, 2.198, 3.562], "birefringence": 1.495, "reflectance_below_the_gap": 0.21, "electronic_polarisability_Å3_per_formula_unit": 15.6, "electronic_permittivity_tensor": [[6.15, 0, 3.51], [0, 4.83, 0], [3.51, 0, 10.8]], "born_charges_e": [{"site": "Fe", "mean": 4.14, "tensor": [[5.71, 0.37, -0.42], [-0.15, 4.16, -0.37], [4.0, 0.06, 2.54]]}, {"site": "Ga", "mean": 3.74, "tensor": [[2.61, 0, 1.18], [0, 3.57, 0], [-1.89, 0, 5.04]]}, {"site": "Sb", "mean": 5.7, "tensor": [[3.2, 0, 2.04], [0, 5.58, 0], [-3.54, 0, 8.33]]}, {"site": "O1", "mean": -1.71, "tensor": [[-1.04, -0.34, 0.14], [0.08, -1.65, 0], [2.37, -0.93, -2.43]]}, {"site": "O2", "mean": -2.54, "tensor": [[-2.37, 0.15, -0.85], [-0.24, -2.4, -0.68], [-0.78, -0.2, -2.84]]}, {"site": "O3", "mean": -2.55, "tensor": [[-2.35, 0.43, -0.68], [-0.09, -2.61, -0.89], [-0.87, -0.04, -2.69]]}]}, "structure": {"cell": {"a": 5.164, "b": 8.762, "c": 8.552, "beta": 94.08}, "sites": [["Fe", "4a", 0, 0, 0], ["Ga", "4e", 0, 0.3281, 0.25], ["Sb", "4e", 0, 0.672, 0.25], ["O", "8f", 0.1356, 0.4998, 0.1171], ["O", "8f", 0.1625, 0.1663, 0.1312], ["O", "8f", 0.1655, 0.1657, 0.6324]], "relaxed_in": "r²SCAN+U (U = 2.5 eV on Fe)", "starting_structure": "a calculated one from the Alexandria database"}, "ground_state": {"method": "r²SCAN+U", "program": "dft", "energy_above_hull_meV_per_atom": 178, "magnetic_order": "ferrimagnetic"}, "notes_on_the_results": {"notes": ["Where the gap without exact exchange is narrow or closed, as it is here, HSE06's electronic permittivity can be far off.", "The remaining notes are on the crystal's structure and ground state.", "The crystal's relaxation began in space group P-31c with 18 atoms in the primitive cell, and didn't keep that symmetry."]}, "run_times": {"this_property": ["HSE06 single point (18 atoms, 60 k-points, spin-polarised): 1.8 min on 16 vCPUs (Intel Xeon).", "HSE06 DFPT permittivity and Born charges with their ground state (18 atoms, 60 k-points, further k-points of its own for the field's response, spin-polarised): 17 min on 32 vCPUs (Intel Xeon).", "Together these used 9.3 vCPU-hours."]}}